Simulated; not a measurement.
{"title": "SnH₄(g) → SnH₃* + H*, at neighbouring atoms of two dimers in one row (bare Si and bare Si) on otherwise H-covered Si(001)-2×1", "sort": "dissociative adsorption", "process": "epitaxy on Si from the vapour, or its doping, pretreatment or contamination", "equation": "SnH₄(g) → SnH₃* + H*", "surface": "H-covered Si(001)-2×1: rows of dimers, eight to a cell. Each dangling bond bears H, except at the reacting site. The site is neighbouring atoms of two dimers in one row (Si and Si), which are bare. What it costs to uncover a site isn't counted. In the equation, * marks a group on the surface.", "molecules": ["stannane"], "series": [{"series": "dissociative adsorption, as the cover of the other sites changes (reaction: SnH₄(g) → SnH₃* + H*; crystal: Si; face: (001)-2×1; at neighbouring atoms of two dimers in one row (bare Si and bare Si))", "what_changes": "the cover of the other sites", "here": "H"}, {"series": "dissociative adsorption, as the site changes (reaction: SnH₄(g) → SnH₃* + H*; crystal: Si; face: (001)-2×1; cover of the other sites: H)", "what_changes": "the site", "here": "at neighbouring atoms of two dimers in one row (bare Si and bare Si)"}, {"series": "dissociative adsorption, as the reaction changes (crystal: Si; face: (001)-2×1; cover of the other sites: H; at neighbouring atoms of two dimers in one row (bare Si and bare Si))", "what_changes": "the reaction", "here": "SnH₄(g) → SnH₃* + H*"}], "method": {"slab": "The slab has 7 atomic layers, and was built at the bulk's r²SCAN+rVV10 lattice constants. Its lowest two layers are held, as is the underside's ending of H. The top's reconstruction and cover were chosen, and weren't tested against others. For this record DFT relaxed all but the 64 held atoms of the slab's 158 (Si₁₁₂H₄₆), in a periodic cell of 15.37 by 15.37 Å at 90° (2.36 nm²) that is 27.5 Å high.", "dft": "Plane-wave PAW DFT in our DFT code, with a cutoff of 510 eV (around which the plane waves fade out), the single k-point (0.25, 0.25), Gaussian smearing of 0.02 eV and a dipole correction. Each gas is one molecule in a box, at the same cutoff. Structures were converged on r²SCAN+rVV10's own forces, to 0.03 eV/Å unless a doubt says otherwise, by our optimiser, in which a learned potential only chooses the next point. Each energy is then a single point with a search for lower electronic states, magnetic ones included. The values in HSE06-D3(BJ), rev-vdW-DF2 and RPBE are such single points on r²SCAN+rVV10's structures, and not those methods' own minima or saddles. RPBE has no dispersion term, so can put a state that dispersion binds, as it does a large adsorbed molecule, far too high.", "search": "Paths were searched with the potential PET-MAD (PET-MAD-S 1.6, learned from r²SCAN without spin), with D3(BJ) added. From 2 choices of reacting atoms it relaxed 80 poses with the bonds half made, tried to climb from 3 of them to saddles, and drove the bonds from 10 other starts, and found 9 paths, repeats included. One of the lowest paths was then tried in DFT. A lower path, or another reaction altogether, may exist. Any barrier between the gas and the path's start wasn't searched for in DFT.", "zero_point_terms": "They are harmonic, from the vibrations of 14 atoms at and around the reacting bonds, with all the others held. Each is for r²SCAN+rVV10's own states, and needn't suit a method whose value is between others."}, "known_errors": ["This sort of step missed our check against measurements. Against 3 measured activation energies of hydrides' and HCl's sticking on Si(001) and Ge(001), with zero-point terms added and the lowest of our mechanisms for each, r²SCAN+rVV10 was off by 0.33 eV on average (98% of their mean size), and too low in each. On the same structures the error was 0.26 eV (77%) in HSE06-D3(BJ), 0.21 eV (62%) in rev-vdW-DF2, 0.19 eV (57%) in RPBE. An apparent activation energy of sticking is only a rough measure of the saddle's energy from the gas.", "In 94 random steps of this kind, a second search with two to four times the tries found a path more than 0.1 eV lower, or one with no barrier, in 6, where barriers averaged 1.0 eV. Six slower ones hadn't ended, and neither search can find a mechanism that wasn't among its routes.", "On our structures, mostly of non-metals, VASP's single points repeated 133 of r²SCAN+rVV10's barriers to 0.008 eV on average (1% of their mean size), and 159 reaction energies to 0.012 eV (1%). A finer k-mesh moved such values by under 0.01 eV on average (under 1%), and by 0.17 eV at most.", "Energies are electronic ones, extrapolated to no smearing, with no zero-point, thermal or entropy terms and no spin–orbit coupling. They hold for this slab and coverage, and the slab's size wasn't varied for this case."], "reacting_bonds": {"site_and_mechanism": "SnH₃ goes to a surface Si atom and H to the other", "bonds_to_form": ["Sn159–Si15", "H160–Si11"], "bonds_to_break": ["Sn159–H160"]}, "outcome": "No barrier was found along this path. DFT followed it downhill to the reacted state. It starts 0.17 eV below the reactants apart, with the gas's nearest atom 3.0 Å from one of the surface's. The gas can also stay whole, as the adsorbed complex, and the barrier from that is unknown.", "values": [{"quantity": "barrier from the path's start to its end", "definition": "No saddle was found, in r²SCAN+rVV10. The other methods didn't test that.", "eV": {"r²SCAN+rVV10": 0.0}}, {"quantity": "adsorption energy", "definition": "The energy of the adsorbed complex less that of the reactants apart. It's negative where the gas binds, before it reacts. Only places near the reacting sites were searched.", "eV": {"r²SCAN+rVV10": -0.44, "HSE06-D3(BJ)": -0.62, "rev-vdW-DF2": -0.58, "RPBE": 0.06}, "agreement": "The slab's 3 methods with dispersion agree on the sign, and span 0.18 eV, or 41% of r²SCAN+rVV10's value. RPBE, without dispersion, has the opposite sign to r²SCAN+rVV10.", "zero_point_term_to_add_eV": {"r²SCAN+rVV10": 0.04}}, {"quantity": "reaction energy", "definition": "The energy of the path's end less that of the reactants apart. It's negative where the step releases energy. The product is the minimum in which this path ends, and may not be the lowest.", "eV": {"r²SCAN+rVV10": -2.79, "HSE06-D3(BJ)": -2.95, "rev-vdW-DF2": -2.75, "RPBE": -2.32}, "agreement": "The slab's 3 methods with dispersion agree on the sign, and span 0.20 eV, or 7% of r²SCAN+rVV10's value. RPBE, without dispersion, has the same sign as r²SCAN+rVV10.", "zero_point_term_to_add_eV": {"r²SCAN+rVV10": 0.07}}], "states": {"about": "All of these are r²SCAN+rVV10's, unless a key names another method. An atom's number is its place in the cell, and a bonded neighbour is any atom within about 1.3 times the sum of the covalent radii, which at a saddle can be a mere contact. Energies count from the surface before the step, with any arriving gas far away. Stiff vibrations are the harmonic ones above 1300 cm⁻¹, of the atoms around the reacting bonds alone. Bader's charges are left out where their basins were doubtful, and on a slab with covalent bonds between like atoms, where their signs can mislead. Löwdin's are on another scale, and are too positive by the electrons that their orbitals miss, as their mean shows. Atoms' moments are Hirshfeld's. A slab's gap and edges are those of the whole thin slab at its k-points, surface states and underside included, so they aren't the material's own. Those points omit Γ, so they can overstate even the slab's gap, and serve only to compare states. Where a molecule has no bound empty level, its LUMO is a state of its box. The dipole is the whole cell's, and is positive where its positive end is on top.", "in_order": [{"state": "the surface before the step", "is": "a minimum", "stiff_vibrations_per_cm": [2157, 2160], "bonded_neighbours_Å": {"Si11": "Si27 2.34, Si23 2.34, Si12 2.40", "Si15": "Si31 2.34, Si27 2.34, Si16 2.40"}, "loewdin_charges_e": {"Si11": 0.03, "Si15": 0.02, "mean of all atoms": 0.04}, "moments_muB": {"cell": 0.0, "Si15": -0.57, "Si11": 0.57}, "gap_eV": {"r²SCAN+rVV10": 1.24, "HSE06-D3(BJ)": 1.55}, "band_edges_from_the_vacuum_eV": {"r²SCAN+rVV10": {"highest_filled": -5.13, "lowest_empty": -3.89}, "HSE06-D3(BJ)": {"highest_filled": -5.3, "lowest_empty": -3.74}}, "dipole_e_Å": 0.19}, {"state": "the arriving gas", "is": "a molecule of SnH₄", "lengths_Å": {"Sn159–H160": 1.7}, "stiff_vibrations_per_cm": [1944, 1950, 1950, 1950], "bonded_neighbours_Å": {"Sn159": "H160 1.70, H162 1.70, H163 1.71, H161 1.71", "H160": "Sn159 1.70"}, "loewdin_charges_e": {"Sn159": 0.6, "H160": -0.1, "mean of all atoms": 0.04}, "homo_lumo_gap_eV": {"r²SCAN+rVV10": 7.91, "HSE06-D3(BJ)": 8.1}}, {"state": "the adsorbed complex", "is": "a minimum off the path, the lowest that was found with the gas whole, which may lie at another site", "energy_eV": -0.44, "lengths_Å": {"Sn159–H160": 1.87, "H160–Si11": 1.68, "Sn159–Si11": 3.11}, "stiff_vibrations_per_cm": [1491, 1944, 1969, 1998, 2134, 2157], "bonded_neighbours_Å": {"Si11": "H160 1.68, Si27 2.34, Si23 2.34, Si12 2.40, Sn159 3.11", "Sn159": "H162 1.69, H163 1.70, H161 1.70, H160 1.87, Si11 3.11", "H160": "Si11 1.68, Sn159 1.87"}, "loewdin_charges_e": {"Si11": 0.17, "Sn159": 0.77, "H160": -0.08, "mean of all atoms": 0.04}, "gap_eV": {"r²SCAN+rVV10": 1.19, "HSE06-D3(BJ)": 1.57}, "dipole_e_Å": 0.54, "other_bonds_since_the_reactants": "Si11–Sn159 formed"}, {"state": "the path's start", "is": "no minimum, but the point from which DFT's free relaxation began, as the potential's search placed it", "energy_eV": -0.17, "lengths_Å": {"Sn159–Si15": 4.38, "H160–Si11": 3.03, "Sn159–H160": 1.71}}, {"state": "the path's end", "is": "a minimum", "energy_eV": -2.79, "lengths_Å": {"Sn159–Si15": 2.57, "H160–Si11": 1.49, "Sn159–H160": 4.17}, "stiff_vibrations_per_cm": [1903, 1912, 1915, 2153, 2155, 2161], "bonded_neighbours_Å": {"Si11": "H160 1.49, Si23 2.36, Si27 2.36, Si12 2.41", "Si15": "Si31 2.36, Si27 2.36, Si16 2.41, Sn159 2.57", "Sn159": "H162 1.71, H163 1.71, H161 1.71, Si15 2.57", "H160": "Si11 1.49"}, "loewdin_charges_e": {"Si11": 0.15, "Si15": -0.04, "Sn159": 0.47, "H160": -0.04, "mean of all atoms": 0.04}, "gap_eV": {"r²SCAN+rVV10": 1.97, "HSE06-D3(BJ)": 2.43}, "dipole_e_Å": 0.18}]}, "structures": {"about": "Positions in Å of the reacting groups and the atoms that hold them, with the vacuum along +z. The slab is periodic in its plane, so two bonded atoms may be printed a cell apart. The minima and saddles are r²SCAN+rVV10's.", "the path's start": "Si11 8.42 7.67 14.93; Si12 10.82 7.68 14.99; Si15 8.43 11.54 14.92; Si16 10.83 11.53 14.99; Si23 7.79 5.75 13.76; Si27 7.76 9.60 13.79; Si31 7.79 13.47 13.76; Sn159 8.04 9.81 18.92; H160 8.82 9.18 17.54; H161 7.01 11.08 18.46; H162 7.13 8.57 19.66; H163 9.21 10.39 20.02", "the path's end": "Si11 8.40 7.69 14.99; Si12 10.81 7.69 14.99; Si15 8.40 11.54 14.99; Si16 10.81 11.53 14.98; Si23 7.80 5.76 13.77; Si27 7.80 9.61 13.77; Si31 7.80 13.45 13.75; Sn159 7.49 11.70 17.39; H160 7.87 7.68 16.38; H161 5.96 12.48 17.38; H162 7.31 10.17 18.12; H163 8.55 12.64 18.34"}, "run_times": ["relaxations with the learned potential PET-MAD and D3(BJ) (158 atoms): 51 s on 8 vCPUs (AMD EPYC).", "r²SCAN+rVV10 relaxation in our DFT code, with the learned potential PET-MAD choosing the steps, 7 runs (158 to 163 atoms): 43 to 431 s each on 16 vCPUs (AMD EPYC, Intel Xeon).", "r²SCAN+rVV10 single point in our DFT code, with a search for lower electronic states, 9 runs (158 to 163 atoms): 117 to 603 s each on 16 vCPUs (AMD EPYC, Intel Xeon).", "search for the step's paths with the learned potential PET-MAD and D3(BJ) (163 atoms): 752 s on 16 vCPUs (Intel Xeon).", "r²SCAN+rVV10 relaxation of a molecule in our DFT code, with the learned potential PET-MAD choosing the steps (5 atoms): 16 s on 8 vCPUs (AMD EPYC).", "r²SCAN+rVV10 single point of a molecule in our DFT code, with a search for lower electronic states (5 atoms): 17 s on 8 vCPUs (AMD EPYC).", "r²SCAN+rVV10 search for saddles and their ends in our DFT code, with the learned potential PET-MAD choosing the steps (163 atoms): 1,259 s on 16 vCPUs (AMD EPYC).", "rev-vdW-DF2 single point of a molecule in our DFT code, with a search for lower electronic states (5 atoms): 12 s on 8 vCPUs (AMD EPYC).", "RPBE single point of a molecule in our DFT code, with a search for lower electronic states (5 atoms): 8 s on 8 vCPUs (AMD EPYC).", "HSE06-D3(BJ) single point of a molecule in our DFT code, with a search for lower electronic states (5 atoms): 15 s on 8 vCPUs (AMD EPYC).", "rev-vdW-DF2 single point in our DFT code, with a search for lower electronic states (158 atoms): 150 s on 16 vCPUs (AMD EPYC).", "RPBE single point in our DFT code, with a search for lower electronic states (158 atoms): 111 s on 16 vCPUs (AMD EPYC).", "HSE06-D3(BJ) single point in our DFT code, with a search for lower electronic states (158 atoms): 21 s on one H200.", "rev-vdW-DF2 single points on 2 structures in our DFT code, with a search for lower electronic states (163 atoms): 323 s on 16 vCPUs (Intel Xeon).", "RPBE single points on 2 structures in our DFT code, with a search for lower electronic states (163 atoms): 101 s on 16 vCPUs (AMD EPYC).", "HSE06-D3(BJ) single points on 2 structures in our DFT code, with a search for lower electronic states (163 atoms): 44 s on one H100.", "r²SCAN+rVV10 force constants by finite differences in our DFT code, 3 runs (158 to 163 atoms): 1,372 to 1,881 s each on 16 vCPUs (AMD EPYC).", "r²SCAN+rVV10 force constants by finite differences in our DFT code (5 atoms): 55 s on 8 vCPUs (AMD EPYC)."]}